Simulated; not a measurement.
{"formula": "CrRhO4", "space_group": "Cmmm", "property": "plasma frequency and Fermi velocity", "method": {"name": "r²SCAN+U (U = 1 eV on Cr)", "program": "The DFT code and BoltzTraP2 26.3.1", "known_error": "In our tests on 28 metals, its plasma frequencies missed the measured ones by 13% in the median and were mostly too high, most of all in the magnets Fe and FeSn, at 1.7 and 2.6 times the measured."}, "notes": ["BoltzTraP2 interpolated the bands from 540 irreducible k-points. The sums over the Fermi surface are at 300 K, without spin–orbit coupling. The plasma frequency is Drude's, unscreened. All electrons are taken to have one mean free path λ, which isn't calculated. Correlations that make electrons heavier are left out.", "These figures depend on the U, and this method can leave a real Mott insulator metallic.", "These are the figures of the magnetic order that is given, and can change much with that order.", "The remaining notes are on the crystal's structure and ground state.", "r²SCAN+U can choose the wrong magnetic order, or give one to a crystal that really has none."], "caution": "The crystal's structure or ground state is in some doubt; see the notes after the results.", "structure": {"cell": {"a": 6.296, "b": 6.311, "c": 3.011}, "sites": [["Cr", "2a", 0, 0, 0], ["Rh", "2c", 0.5, 0, 0.5], ["O", "4h", 0.1911, 0, 0.5], ["O", "4i", 0, 0.3003, 0]], "relaxed_in": "r²SCAN+U (U = 1 eV on Cr)", "starting_structure": "a calculated one, made by putting other elements into a structure from the Materials Project or the Crystallography Open Database and relaxing it with the learned potential PET-OMat"}, "values": {"plasma_frequency_eV": 2.24, "rms_fermi_velocity_1e5_m_per_s": 3.17, "resistivity_times_mean_free_path_1e-16_ohm_m2": 32.5, "lowest_plasma_frequency_eV": 2.16, "highest_plasma_frequency_eV": 2.4, "resistivity_times_mean_free_path_along_best_axis_1e-16_ohm_m2": 30.4, "resistivity_times_mean_free_path_along_worst_axis_1e-16_ohm_m2": 34.1, "spin_polarisation_of_current_percent": 71}, "ground_state": {"method": "r²SCAN+U", "program": "dft", "energy_above_hull_meV_per_atom": 4, "magnetic_order": "ferrimagnetic"}, "notes_on_the_results": {"notes": ["The plasma frequency is 2.40 eV along a, 2.16 along b and 2.16 along c, with a root mean square of 2.24.", "The resistivity times λ is 30.4 × 10⁻¹⁶ Ω m² along a, 33.3 along b and 34.1 along c, with a harmonic mean of 32.5.", "The mean plasma frequency is 2.07 eV for the majority spin and 0.85 eV for the minority spin, which add in squares. In these sums the two spins have 0.13 and 0.06 states per eV and atom, with root-mean-square velocities of 3.60 and 2.09 × 10⁵ m/s. With one relaxation time, the current's spin polarisation is 71%, in favour of the majority spin.", "The remaining notes are on the crystal's structure and ground state.", "The crystal comes out as a metal with its U, which suits insulators: a U favours moments, and an order of charges or orbitals that would open a gap can be missed.", "The ground state leaves out spin–orbit coupling, which is strong on Rh, and can change or remove the moments, and with them the order and any gap."]}, "run_times": {"this_property": ["r²SCAN+U single point with band energies, 3 runs (6 atoms, 1,440 k-points, spin-polarised): from 12 s (bands at 215 k-points) to 17 s (bands at 320 k-points) on 16 vCPUs, summing to 44 s.", "BoltzTraP2, band interpolation and Boltzmann transport, 2 runs (6 atoms, 5 bands): 5 s (215 irreducible k-points) and 6 s (540 irreducible k-points) on 4 vCPUs (AMD EPYC).", "Together these used 12 vCPU-minutes."]}}